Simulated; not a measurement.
{"formula": "Rh3S8", "space_group": "R-3", "property": "Bader charges", "method": {"name": "r²SCAN, with Bader's analysis of the density", "program": "our DFT code", "known_error": "In our tests on over 100 crystals, our DFT code's and VASP's mean charges of an element differed by 0.01 e in the median, and by about 0.3 e at most, in perchlorates, where our DFT code's match a calculation with all the electrons."}, "notes": ["A Bader charge is not an oxidation state: in a salt it's usually smaller, and in an alloy it also counts how the atoms share the space.", "Our own script averages the atoms' charges, and gives any maximum of the density on a bond between two like atoms of a non-metal or metalloid to those atoms.", "Electrons between the atoms, as in an electride, count as an atom's unless the density has a maximum there."], "structure": {"cell": {"a": 8.088, "c": 9.735}, "sites": [["Rh", "9d", 0.5, 0, 0.5], ["S", "6c", 0, 0, 0.1114], ["S", "18f", 0.0267, 0.2652, 0.3696]], "relaxed_in": "r²SCAN", "starting_structure": "a calculated one from the Alexandria database"}, "values": {"mean_charges_e": {"Rh": 0.54, "S": -0.2}, "mean_basin_volumes_Å3": {"Rh": 14.2, "S": 17.7}}, "ground_state": {"method": "r²SCAN", "program": "our DFT code", "energy_above_hull_meV_per_atom": 0, "magnetic_order": "none"}, "run_times": {"this_property": ["Our DFT code, r²SCAN single point with Bader charges (11 atoms, 500 k-points): 9 s on 16 vCPUs (AMD EPYC)."]}}